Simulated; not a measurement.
{"formula": "Pr2NiO4", "space_group": "P4_2/ncm", "property": "refractive index and optical absorption", "method": {"name": "r²SCAN+U by independent particles, moved to HSE06's gap, without excitons, local fields, phonons or spin–orbit coupling", "program": "our DFT code", "known_error": "We have no test on magnets or with 4f electrons held in the core, and in our tests on 54 other crystals with direct gaps over 1.2 eV, it missed the refractive index measured below the gap by 3% on average."}, "notes": ["In a magnet one shift for all transitions is crude, and those within an ion's own shell, which colour many such crystals, are missing. The 4f electrons of Pr are held in the core, so every transition from or to them is missing, and the real crystal can absorb light below these onsets.", "The onsets share the error of HSE06's gap. In our tests on 44 magnetic insulators of 3d metals, HSE06 missed the measured gap, mostly an edge of absorption, by 0.7 eV on average, and was usually too wide.", "The remaining notes are on the crystal's structure and ground state.", "Pr is calculated as trivalent, with its 4f electrons held in the core, so their moment and levels are left out. Its PAW file is pslibrary's, regenerated with an added f projector that was set by agreement with VASP.", "Pr's filled 4f level can really lie above the anions' bands, and narrow the gap greatly.", "In our tests on oxides of divalent Mn or Ni, the gap in r²SCAN with a U was mostly too narrow, by up to 1.8 eV.", "r²SCAN+U can choose the wrong magnetic order, or give one to a crystal that really has none."], "values": {"refractive_index_at_long_wavelengths": 2.13, "electronic_permittivity": 4.53, "refractive_index_at_589_nm": 2.18, "refractive_index_at_589_nm_by_polarisation": {"across c": 2.15, "along c": 2.23}, "birefringence_at_long_wavelengths": 0.072, "birefringence_at_589_nm": 0.075, "abbe_number": 32, "onset_of_direct_absorption_at_1_per_μm_eV": 4.41, "onset_above_band_gap_eV": 1.1, "onset_of_direct_absorption_at_10_per_μm_eV": 5.25, "direct_absorption_at_589_nm_per_μm": 0, "efficiency_of_an_ideal_solar_cell_0.5_μm_thick_by_direct_absorption_percent": 0.0}, "structure": {"origin_choice": 2, "cell": {"a": 5.518, "c": 12.312}, "sites": [["Pr", "8i", 0.0125, 0.0125, 0.1361], ["Ni", "4c", 0, 0, 0.5], ["O", "4a", 0.75, 0.25, 0], ["O", "4e", 0.25, 0.25, 0.4781], ["O", "8i", 0.0426, 0.0426, 0.6776]], "relaxed_in": "r²SCAN+U (U = 2.4 eV on Ni)", "starting_structure": "a measured one from the Crystallography Open Database"}, "ground_state": {"method": "r²SCAN+U", "program": "our DFT code", "energy_above_hull_meV_per_atom": 10, "magnetic_order_without_4f_moments": "antiferromagnetic"}, "notes_on_the_results": {"notes": ["Every transition is moved up by 0.87 eV, which makes the least direct gap 3.80 eV, as in HSE06. The band gap in HSE06 is 3.31 eV, and without phonons nothing is absorbed between the two.", "The transition across r²SCAN+U's least direct gap, at Γ, is forbidden or nearly so: its Kane energy 2|p|²/m is under 0.01 eV. The first transition at that point whose mean Kane energy is 1 eV or more lies 2.08 eV higher.", "Direct absorption that is under 1 per μm, but can still matter in a thick piece, begins at the least direct gap of 3.80 eV.", "Some polarisation reaches 1 per μm at 4.40 eV, and at 4.76 eV all of them do, a spread of 0.36 eV. By axis, it is first reached at 4.40 eV across c and 4.76 eV along c.", "Up to 11 eV, the mean ε₂, smoothed by 0.1 eV, has peaks of 7.3 at 8.1 eV and 7.2 at 9.0 eV."]}, "run_times": {"this_property": ["Our DFT code, HSE06 single point with band energies (28 atoms, 18 k-points, bands at 5 k-points, spin-polarised): 10 min on 16 vCPUs (AMD EPYC).", "Our DFT code, r²SCAN+U single point with independent-particle optics, 2 runs (28 atoms, 100 k-points, spin-polarised): 78 s (1 k-point for the optics, 104 empty bands) and 38 min (142 empty bands, k·p interpolation between the k-points) on 16 vCPUs (AMD EPYC).", "Together these used 13 vCPU-hours."]}}